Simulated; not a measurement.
{"material": "amorphous Sc₀.₈Ba₀.₂O₁.₄ on 4H-SiC", "family": "amorphous insulators on GaN and silicon carbide", "design": {"channel": "4H-SiC", "host": "Sc", "guest": "Ba", "share": 0.2, "nitrogen": 0}, "what": "band alignment of amorphous Sc₀.₈Ba₀.₂O₁.₄ on 4H-SiC(0001)", "method": "The line-up is the mean of 10 stacks in r²SCAN, and the insulator's edges are the median of 6 vibrating cells in dielectric-dependent PBE0. All were quenched with the learned potential PET-MAD. The channel's edges are HSE06's, with spin–orbit coupling. The code is our DFT code, but for the channel's lattice and spin–orbit shift and the permittivity, which are VASP's. The interfaces are abrupt, with no interlayer. A stack has a gap if r²SCAN gives it over 0.3 eV at its one k-point. The others are averaged in, and the barriers are unsound if they are the majority. The optical permittivity is from r²SCAN in VASP.", "check_against_measurements": {"summary": "Barriers for holes were compared with 18 photoemission values from three groups, mostly of simple oxides on GaN. A change of insulator within one group's values was 0.63 eV off, against 1.03 eV for predicting no change, but among the metal oxides alone it was hardly better than predicting no change. Barriers for electrons failed the same check (1.6 eV off, no better than no change), and oxynitrides, the interface's own dipole and the other properties are unchecked.", "properties": {"barrier for holes": {"bar": "missed, with an error in a change of 0.63 eV, where 0.5 was allowed and predicting no change gives 1.03", "least_change_taken_as_resolved": "0.65 eV"}}, "failed": {"barrier for electrons": "an error in a change of 1.63 eV, against a bar of 0.50 and 1.60 for predicting no change"}}, "known_limit": "Against 12 measured cases on GaN and SiC, ten of this method's conduction edges were within about 0.8 eV, as often high as low. MgO's was about 3 eV too low, and that of an oxide of Al and Ti 1.5 eV too high. So a change in the barrier for electrons between insulators was no better than predicting none.", "caveats": ["By our own rule, a cell is partly crystallised if its cations' strongest Bragg peak is over half a perfect crystal's. Glassy ones have 0.15 to 0.4 of it, and some lie between.", "The hybrid's gaps of these glasses can miss those of real films by about 2 eV either way. Silica's is 9.9 eV against a measured 8.9 (Afanas'ev and Stesmans, 2000), and MgO's barriers on GaN are 2.3 eV for holes and 0.1 for electrons, against a measured 1.2 and 2.8 (Supardan and colleagues, 2019)."], "percent_of_stacks_with_a_gap": 100.0, "channel_gap_ev": 3.137, "values": {"electron_barrier_ev": 0.552, "hole_barrier_ev": 1.916, "insulator_gap_ev": 5.605}, "standard_errors_of_sampling": {"electron_barrier_ev": 0.167, "hole_barrier_ev": 0.125, "insulator_gap_ev": 0.147}, "partly_crystallised_but_counted_with_the_rest": {"stacks": "0 of 10", "cells_of_the_glass": "0 of 6"}, "definitions": "The barrier for holes is the channel's valence edge less the insulator's, and that for electrons is the insulator's conduction edge less the channel's. By our own rule, the glass's valence edge passes over one filled level for every 20 anions, which in oxides usually puts it 0.2 to 0.7 eV under the highest, and with nitrogen can put it further. Its conduction edge passes over up to as many empty levels that are spread over fewer than ten atoms.", "run_times": ["r²SCAN and HSE06 on the channel's crystal in our DFT code (8 atoms): 8 s on 16 vCPUs (Intel Xeon).", "melt, quench and vibrations of the glass with PET-MAD, 6 runs (108 atoms): 1,109 to 1,247 s each on 4 vCPUs (Intel Xeon).", "r²SCAN relaxation of the glass in our DFT code, 6 runs (108 atoms): 198 to 375 s each on 16 vCPUs (AMD EPYC, Intel Xeon).", "levels of the glass in our DFT code, once with HSE06 and twice with dielectric-dependent PBE0, 6 runs (108 atoms): 497 to 1,147 s each on 16 vCPUs (Intel Xeon).", "melt and quench of the insulator on the channel with PET-MAD, 10 runs (276 atoms): 620 to 1,332 s each on 16 vCPUs (AMD EPYC, Intel Xeon).", "r²SCAN relaxation of the stack in our DFT code, 10 runs (372 atoms): 246 to 1,023 s each on 16 vCPUs (AMD EPYC, Intel Xeon)."]}